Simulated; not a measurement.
{"formula": "Cs2Li2NpSe4", "space_group": "C2/m", "property": "orbital make-up of the electronic states", "method": {"name": "r²SCAN+rVV10, with Löwdin's projections of the states", "program": "our DFT code", "known_error": "In our tests on 61 crystals, our DFT code and VASP agreed within 0.05 eV on a centre and 1 point on a share nine times in ten, but another choice of orbitals often changes a share by 10 to 60% of itself, and typically moves a centre by 0.1 eV, or by 0.3 for an early metal's d and 0.7 for a metal's p."}, "notes": ["Our DFT code projects the states on free atoms' orbitals, made orthogonal by Löwdin's method, and our own script averages over energy, so counts and shares are approximate.", "A shell's centre is the mean energy of the middle 80% of its filled states, over all its element's atoms, and its marks are the means around their 10% and 90% points. Its count includes its share of the bonds, so a formally empty shell has one too.", "Energies are from the valence-band top, and states are counted down to −12 eV, or −17 for Cs 5p, Np 6d and Se 4p. A shell may have gaps between its marks, so its centre is a mean and needn't be a level. Weight in a distant band can pull a mark far out, and the centre too.", "In reality the 5f states of Np are much changed by spin–orbit coupling and by correlation, which are left out, so their figures are only a rough guide.", "The shares of the highest filled and the lowest empty state are means over any states that are degenerate with them. Those within 0.3 eV can differ, since a flatter band nearby can outweigh that state.", "The rest of the states lies in shells that aren't named, such as most elements' outer s, or in no orbital, as between the atoms. Most metals' empty p shells aren't projected on, so their neighbours' counts and shares take in part of that weight.", "The empty d shell of Cs isn't projected on, so the other atoms' shares take in part of that weight.", "The d shell of Np is wide enough to take in part of the neighbours' states, so its weight in the filled states can be too high.", "These states are calculated without spin–orbit coupling, which would split Cs 5p and Se 4p.", "The remaining notes are on the crystal's structure and ground state.", "A partly filled 5f shell has several states in r²SCAN, and a calculation can end in one that is up to 0.1 eV per atom above the lowest, with another gap and another ranking of the magnetic orders.", "The ground state's moments on neptunium are the spins alone, without the orbital moments that spin–orbit coupling brings. The real moments on neptunium, and their order, may be quite different, or they may vanish.", "r²SCAN puts the filled 5f levels of neptunium too high and the empty ones too low, so the real gap may be much wider than r²SCAN's.", "With spin–orbit coupling a gap in r²SCAN+rVV10 is usually too narrow, so it needn't be nearer the real one than the gap without.", "r²SCAN+rVV10 can choose the wrong magnetic order, or give one to a crystal that really has none."], "values": {"filled_shells": {"Cs 5p": {"electrons_per_atom": 6.0, "centre_eV": -8.12, "lower_mark_eV": -8.4, "upper_mark_eV": -7.9}, "Np 6d": {"electrons_per_atom": 2.3, "centre_eV": null, "lower_mark_eV": null, "upper_mark_eV": -1.2}, "Np 5f": {"electrons_per_atom": 3.9, "centre_eV": -0.62, "lower_mark_eV": -1.5, "upper_mark_eV": -0.1}, "Se 4p": {"electrons_per_atom": 4.9, "centre_eV": -1.39, "lower_mark_eV": -2.5, "upper_mark_eV": -0.4}}, "shares_within_0.3_eV_of_the_valence_band_top_percent": {"Np 5f": 54, "Se 4p": 43, "Np 6d": 1, "the rest": 2}, "shares_within_0.3_eV_of_the_conduction_band_bottom_percent": {"Np 5f": 81, "Se 4p": 14, "Np 6d": 1, "the rest": 3}, "shares_of_the_highest_filled_state_percent": {"Np 5f": 51, "Se 4p": 47, "the rest": 2}, "shares_of_the_lowest_empty_state_percent": {"Np 5f": 85, "Se 4p": 7, "Np 6d": 5, "the rest": 3}}, "structure": {"cell": {"a": 15.595, "b": 4.297, "c": 8.198, "beta": 108.74}, "sites": [["Cs", "4i", 0.1391, 0, 0.5624], ["Li", "4i", 0.3191, 0, 0.0147], ["Np", "2a", 0, 0, 0], ["Se", "4i", 0.1896, 0, 0.1528], ["Se", "4i", 0.4826, 0, 0.2206]], "relaxed_in": "r²SCAN+rVV10", "starting_structure": "a calculated one from the Alexandria database"}, "ground_state": {"method": "r²SCAN+rVV10", "program": "our DFT code", "energy_above_hull_meV_per_atom": 0, "magnetic_order": "antiferromagnetic"}, "notes_on_the_results": {"notes": ["Part of Np 6d lies far down, among the s bands, which pull its lower mark down to −11.6 eV, and can pull its centre too, which comes out at −3.25 eV, so neither is given as a value.", "The highest energy at which Cs 5p holds most of the states is −7.77 eV, and the next band begins 4.80 eV above that."]}, "run_times": {"this_property": ["Our DFT code, r²SCAN+rVV10 single point with density of states (18 atoms, 4×4×4 k-mesh, 448-point k-mesh for the density of states, spin-polarised): 4.8 min on 16 vCPUs (AMD EPYC)."]}}